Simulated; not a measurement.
{"title": "A matched pair for the selective deposition of Ru: Ru(dmbd)(CO)₃, with no inhibitor, on H-terminated SiGe and on SiOCH", "precursor": "Ru(dmbd)(CO)₃ [tricarbonyl(2,3-dimethylbutadiene)ruthenium]", "co-reactant": "H₂ [hydrogen]", "series": ["Selective deposition: Ru(dmbd)(CO)₃ [tricarbonyl(2,3-dimethylbutadiene)ruthenium], with no inhibitor, on two surfaces. The first is each member in turn, and the second is methylated amorphous SiO₂ (a model of SiOCH), with 2.8 Si–CH₃ and 1.4 OH per nm²"], "method": "Plane-wave PAW DFT, on periodic slabs. Learned potentials quenched any glass and proposed the poses and paths, and r²SCAN+rVV10 refined the lowest, so it gives the structures, bond lengths and charges. The other functionals' energies are single points on those structures, with hybrids only where the slab has a gap. A lower pose or path may exist, and only a few sorts of first reaction were searched.", "known_errors": "Such calculations failed our test of whether they predict a measured selectivity. A kinetic rule, which we fixed beforehand, turned their energies into a call of growth on one surface, on the other, or with no selectivity. It was right for 22 of 50 published cases (44%), where always saying “no selectivity” is right for 25. Of the 25 selective cases it got 6 and had 3 backwards, and it called 9 of the other 25 selective. Where all the functionals agreed it was right for 19 of 38. On 24 further cases it got 11, as does that same guess. This tests the slabs, the energies and that rule together, and says nothing of any one energy's accuracy. The simpler comparisons of rates that are given here weren't tested themselves, and neither they nor the methods' agreement should be read as a forecast of whether or where a film grows. Each surface is one small, ideal patch, which is taken to stay as it is. A rate is that of the most reactive site that was found, however scarce, so a face with few such sites can seem as reactive as one with many. Steps, grain boundaries, dirt, later reactions, the precursor's decomposition in the gas and the growth of nuclei are left out, so a ratio of first steps' rates isn't a film's selectivity. This method's transition states missed our check against measurements: r²SCAN+rVV10 put 18 of 19, mostly of small molecules on silicon and metals, lower against the gas than experiments do, and was off by 0.38 eV on average (76% of their mean size, or 3.7 decades in a rate at 250 °C), and rev-vdW-DF2 by 0.30 eV (59%). A second check judged r²SCAN+rVV10's mean errors by pass marks that we fixed beforehand. Its measurements are mostly of small molecules, and its desorptions mostly of weakly bound ones, near 200 K. The 55 free-energy barriers to desorption from metals were 22% off, mostly too high, which passes, but is no better than guessing one value for all (rev-vdW-DF2 was 30% off, mostly too low, and misses). Without Au and Ag r²SCAN+rVV10's error is 32%, which would miss. The 31 on bare oxides and graphite were 18% off, which passes (rev-vdW-DF2 was 29% off, and misses). The 20 prefactors of desorption were 1.5 decades off, mostly too high, which only just passes, but is no better than guessing one value for all. The 16 free-energy barriers to a first reaction on metals were 26% off, mostly too low, which misses (rev-vdW-DF2 was 26% off, mostly too low, and misses). The 14 free-energy barriers to a layer's decomposition on metals were 51% off, mostly too high, which misses, and is no better than guessing one value for all (rev-vdW-DF2 was 50% off, and misses). The worst was four times too high, in a perfect layer that left its fragments no free site, and 3 more layers gave no value. The 10 chances that a precursor reacts at a collision were 4.2 decades off, too high in 8, which misses, and is no better than guessing one value for all (rev-vdW-DF2 was 4.0 decades off, too high in 8, and misses). About half of those references are our estimates from the dose that saturates a face, whereas the calculation is for its best site. The 12 chances that H₂ or CH₄ reacts at a collision with a metal were 1.6 decades off, too high in 12, which passes (rev-vdW-DF2 was 1.0 decades off, too high in 10, and passes). The 43 full layers' densities were 27% off, which misses. On metals the outcome was right for 42 of 43 molecules that react on heating, and 18 of 27 that leave whole, which misses. Another 5 of its slowest cases hadn't ended. No rate was checked for a precursor of Mo, Ru or Hf, on a native oxide, or for any precursor on a layer. Our H-terminated SiGe(100) is taken to keep all its H, but a dimer's loss of H₂ costs only 1.7 eV on average in r²SCAN+rVV10. So a hot face has some bare dimers, whose reactions are left out, and can outweigh those that are given. The SiOCH slab may not be in its lowest form. ", "definitions": "Energies are electronic ones, in eV, with no zero-point term. A binding energy, a top and a reaction energy count from the surface and the molecule apart, and are negative where they lie lower. A reaction's top is its highest saddle, or what stands in for one, and its products may lie higher still. Its barrier is that top above the whole molecule's bound state, as it's given. No barrier was searched between that state and the gas or a path's start, so the desorption barrier is taken as the binding's size. A reaction's values are those of the site where its path was followed, and its product may lie lower at another. A table of the fastest reaction's rates takes each method's own fastest at each temperature. A star marks what is bound to the surface, and ·H a molecule or ligand that has taken up a hydrogen.", "rates": {"about": "Rates are by transition-state theory, from each named method's energies on r²SCAN+rVV10's structures, with a value for each temperature. The spread is the range of the methods' logarithms. rev-vdW-DF2 and optB88-vdW are close kin, so their agreement shows little. Gases are ideal, with their translation, rigid rotation, symmetry number and spin. Calculated vibrations are r²SCAN+rVV10's harmonic ones, of the whole molecule and of the surface's light atoms that it engages. A small imaginary one counts as real, and any under 50 cm⁻¹ is raised to that. Estimated vibrations come from a rule of ours, which turns a gas's rigid motions into soft vibrations and is fitted to calculated ones, so their prefactors are only typical ones. On 919 calculated states, most of them outside that fit, it misses the free energy's thermal part by 12% on average (about 13-fold in a rate at 280 °C), and by far more with bulky ligands, so it's shifted to match a like calculated state where there is one. Where H₂ meets a precursor's fragment, the estimate for a top or an added product is instead the median of the like calculated ones, which misses those by 7% on average. Every site is taken to cover 0.2 nm², to match the calculated one, to ignore its neighbours and to trap each molecule that strikes it while it's empty. Desorption follows from that by detailed balance. “At once” marks a constant over kT/h, about 10¹³ s⁻¹, where this theory fails and no spread is given. A reaction's rate is how fast an unreacted site is converted for good, if that were its only reaction. A product can fall back until its by-product leaves, or until a further step uses it up, which is assumed to take a second. Only the time that a site spends unreacted is counted, so a rate can exceed that step's. The rate includes the wait for a molecule, so it can't exceed the collisions, and methods that all reach that limit may still differ on the barrier. Tunnelling, other conformers and a weakly bound molecule's free gliding are left out, so the spread isn't the whole error. These are single steps on an ideal face, and not rates of growth.", "celsius": [150, 250, 350], "pressures_Pa": {"precursor": 10, "co-reactant": 100}}, "surfaces": {"H-terminated SiGe": {"is": "Si₀.₅Ge₀.₅(100)-(2×1), with one H on each dimer atom", "note": "The alloy is one random arrangement, with each layer half Ge and every dimer Si–Ge, whereas Ge gathers at a real face.", "slab's_band_edges_from_the_vacuum_eV": {"r²SCAN+rVV10": {"highest_filled": -5.06, "lowest_empty": -3.38}, "HSE06-D3(BJ)": {"highest_filled": -5.27, "lowest_empty": -3.2}}}, "SiOCH": {"is": "methylated amorphous SiO₂ (a model of SiOCH), with 2.8 Si–CH₃ and 1.4 OH per nm²", "note": "This is one patch of 1.5 nm² of one glass, whose sites differ from each other and from other patches'. It has strained small rings, and hollows about 5 Å deep. Its methyls are all on top, where a real low-k film also has them inside, and often pores.", "slab's_band_edges_from_the_vacuum_eV": {"r²SCAN+rVV10": {"highest_filled": -7.73, "lowest_empty": -1.43}, "HSE06-D3(BJ)": {"highest_filled": -8.57, "lowest_empty": -1.24}}}}, "precursor_on_the_clean_surfaces": {"H-terminated SiGe": {"cell": "1.22 nm², 80 atoms before the gas, 2×2 k-points and 540 eV", "doubts": ["Some of these results are doubtful; see the notes after them."], "whole_molecule": {"held_by": "no bond or hydrogen bond, going by distances", "shortest_distances_Å": {"its Ru to the face's H": 3.13}, "binding_energy_eV": {"r²SCAN+rVV10": -0.57, "rev-vdW-DF2": -0.51, "optB88-vdW": -0.73, "HSE06-D3(BJ)": -0.7, "ωB97M-V": -0.7, "spread": "0.22 eV (39%)"}, "vibrations": "calculated", "desorption": {"log10_rate_constant_per_second": {"r²SCAN+rVV10": [12.3, "at once", "at once"], "rev-vdW-DF2": ["at once", "at once", "at once"], "optB88-vdW": [10.4, 11.9, 12.8], "HSE06-D3(BJ)": [10.7, 12.1, 13.0], "ωB97M-V": [10.8, 12.2, 13.1]}}}, "fastest_reaction_by_r²SCAN+rVV10_at_250_C": {"equation": "Ge–H* + Ru(dmbd)(CO)₃ → Ge–Ru(CO)₃(dmbd·H)*", "doubts": ["Some of these results are doubtful; see the notes after them."], "sort": "addition of the face's Ge–H to its dmbd ligand and its Ru", "lengths_at_its_top_Å": {"Ge–H, parting": 1.59, "H–C, forming": 3.02, "Ru–Ge, forming": 3.49}, "barrier_eV": {"r²SCAN+rVV10": 1.39, "rev-vdW-DF2": 1.34, "optB88-vdW": 1.29, "HSE06-D3(BJ)": 1.38, "ωB97M-V": 1.54, "spread": "0.25 eV (18%)"}, "top_eV": {"r²SCAN+rVV10": 0.82, "rev-vdW-DF2": 0.83, "optB88-vdW": 0.56, "HSE06-D3(BJ)": 0.68, "ωB97M-V": 0.85, "spread": "0.29 eV (35%)"}, "reaction_energy_eV": {"r²SCAN+rVV10": -0.47, "rev-vdW-DF2": -0.37, "optB88-vdW": -0.62, "HSE06-D3(BJ)": -0.72, "ωB97M-V": -0.58, "spread": "0.35 eV (74%)"}, "vibrations": "calculated", "log10_prefactor_per_second_at_250_C": 12.4, "notes_on_the_results": {"doubts": ["By r²SCAN+rVV10 at 250 °C its product mostly falls back, so its rate rests on the assumed further step, and would be higher if that is quicker.", "Its saddle is very loose, or another motion's."]}}, "log10_rate_of_the_fastest_reaction_per_site_per_second": {"r²SCAN+rVV10": [-11.9, -10.7, -9.2], "rev-vdW-DF2": [-12.1, -10.9, -9.1], "optB88-vdW": [-8.9, -8.4, -7.1], "HSE06-D3(BJ)": [-10.2, -8.7, -8.4], "ωB97M-V": [-12.3, -10.3, -8.7], "spread": [3.4, 2.5, 2.1]}, "other_reactions": [{"equation": "Si–H* + Ru(dmbd)(CO)₃ → Si–Ru(CO)₃(dmbd·H)*", "doubts": ["Some of these results are doubtful; see the notes after them."], "r²SCAN+rVV10": {"top_eV": 0.85, "reaction_energy_eV": -0.35}, "notes_on_the_results": {"doubts": ["At 250 °C its product mostly falls back.", "Its saddle is very loose, or another motion's."]}}, {"equation": "Ru(dmbd)(CO)₃ → Ru(dmbd)(CO)₂* + CO", "r²SCAN+rVV10": {"top_eV": 1.06, "reaction_energy_with_the_by_product_in_the_gas_eV": 0.48}}], "notes_on_the_results": {"doubts": ["D3's coefficients for Ru switch near these structures, by a step of about 0.10 eV for each such atom, so HSE06-D3(BJ)'s values are less sure."]}}, "SiOCH": {"cell": "1.45 nm², 109 atoms before the gas, 1×1 k-points and 540 eV", "whole_molecule": {"held_by": "1 hydrogen bond between its O and the face's H", "shortest_distances_Å": {"its O to the face's H": 2.14}, "bader_charge_of_the_bound_molecule_e": 0.0, "binding_energy_eV": {"r²SCAN+rVV10": -0.69, "rev-vdW-DF2": -0.59, "optB88-vdW": -0.89, "HSE06-D3(BJ)": -0.77, "ωB97M-V": -0.72, "spread": "0.30 eV (43%)"}, "vibrations": "calculated", "desorption": {"log10_rate_constant_per_second": {"r²SCAN+rVV10": [11.8, "at once", "at once"], "rev-vdW-DF2": [12.9, "at once", "at once"], "optB88-vdW": [9.3, 11.1, 12.3], "HSE06-D3(BJ)": [10.8, 12.3, "at once"], "ωB97M-V": [11.3, 12.7, "at once"], "spread": [3.6, null, null]}}}, "fastest_reaction_by_r²SCAN+rVV10_at_250_C": {"equation": "O–H* + Ru(dmbd)(CO)₃ → O–Ru(CO)₃(dmbd·H)*", "doubts": ["Some of these results are doubtful; see the notes after them."], "sort": "addition of the face's O–H to its dmbd ligand and its Ru", "lengths_at_its_top_Å": {"O–H, parting": 1.56, "H–C, forming": 1.22, "Ru–O, forming": 2.97}, "bader_charge_of_the_gas's_atoms_at_its_end_e": 0.7, "barrier_eV": {"r²SCAN+rVV10": 1.22, "rev-vdW-DF2": 1.19, "optB88-vdW": 1.19, "HSE06-D3(BJ)": 1.28, "ωB97M-V": 1.23, "spread": "0.09 eV (7%)"}, "top_eV": {"r²SCAN+rVV10": 0.53, "rev-vdW-DF2": 0.6, "optB88-vdW": 0.3, "HSE06-D3(BJ)": 0.51, "ωB97M-V": 0.5, "spread": "0.30 eV (57%)"}, "reaction_energy_eV": {"r²SCAN+rVV10": -0.7, "rev-vdW-DF2": -0.55, "optB88-vdW": -0.91, "HSE06-D3(BJ)": -0.66, "ωB97M-V": -0.73, "spread": "0.36 eV (51%)"}, "vibrations": "calculated", "log10_prefactor_per_second_at_250_C": 12.1, "notes_on_the_results": {"doubts": ["By r²SCAN+rVV10 at 250 °C its product mostly falls back, so its rate rests on the assumed further step, and would be higher if that is quicker.", "A path with a saddle 0.34 eV lower was passed over, for its poorer product or its other stages."]}}, "log10_rate_of_the_fastest_reaction_per_site_per_second": {"r²SCAN+rVV10": [-9.1, -9.5, -9.6], "rev-vdW-DF2": [-10.1, -10.9, -9.9], "optB88-vdW": [-6.3, -7.4, -7.6], "HSE06-D3(BJ)": [-9.0, -9.9, -9.7], "ωB97M-V": [-8.7, -9.1, -9.5], "spread": [3.8, 3.5, 2.3]}, "other_reactions": [{"equation": "Ru(dmbd)(CO)₃ → Ru(dmbd)(CO)₂* + CO", "r²SCAN+rVV10": {"top_eV": 0.94, "reaction_energy_with_the_by_product_in_the_gas_eV": 1.06}}]}}, "co_reactant_on_what_the_precursor_leaves_at_250_C": {"SiOCH": {"the_fragment": "It's the product of O–H* + Ru(dmbd)(CO)₃ → O–Ru(CO)₃(dmbd·H)*. The fragment is taken as given. By r²SCAN+rVV10 at 250 °C and 10 Pa it forms at 10^-7.8 s⁻¹ for each site, and falls back at 10^1.6 s⁻¹. ·H₂ marks a ligand that has taken up two hydrogens. An atom that is called the face's may be the fragment's.", "cell": "1.45 nm², 132 atoms before the gas, 1×1 k-points and 540 eV", "whole_molecule": {"held_by": "no bond or hydrogen bond, going by distances", "shortest_distances_Å": {"its H to the face's O": 2.68}, "bader_charge_of_the_bound_molecule_e": 0.0, "binding_energy_eV": {"r²SCAN+rVV10": -0.07, "rev-vdW-DF2": -0.08, "optB88-vdW": -0.1, "HSE06-D3(BJ)": -0.08, "ωB97M-V": -0.08, "spread": "0.03 eV"}, "vibrations": "calculated", "desorption": {"log10_prefactor_per_second_at_250_C": 12.6, "log10_rate_constant_per_second": {"r²SCAN+rVV10": [12.8, 12.8, 12.7], "rev-vdW-DF2": [12.7, 12.7, 12.7], "optB88-vdW": [12.4, 12.5, 12.5], "HSE06-D3(BJ)": [12.7, 12.7, 12.6], "ωB97M-V": [12.7, 12.7, 12.7], "spread": [0.4, 0.3, 0.2]}}}, "fastest_reaction_by_r²SCAN+rVV10_at_250_C": {"equation": "Ru(CO)₃(dmbd·H)* + H₂ → RuH(CO)₃* + dmbd·H₂", "doubts": ["Some of these results are doubtful; see the notes after them."], "sort": "transfer of its hydrogen to the fragment's dmbd·H", "lengths_at_its_top_Å": {"H–H, parting": 1.06, "H–C, forming": 1.55, "Ru–H, forming": 1.7}, "barrier_eV": {"r²SCAN+rVV10": 1.05, "rev-vdW-DF2": 1.06, "optB88-vdW": 1.09, "HSE06-D3(BJ)": 0.91, "ωB97M-V": 1.07, "spread": "0.18 eV (17%)"}, "top_eV": {"r²SCAN+rVV10": 0.98, "rev-vdW-DF2": 0.98, "optB88-vdW": 0.98, "HSE06-D3(BJ)": 0.82, "ωB97M-V": 0.99, "spread": "0.17 eV (17%)"}, "reaction_energy_with_the_by_product_in_the_gas_eV": {"r²SCAN+rVV10": 0.89, "rev-vdW-DF2": 0.85, "optB88-vdW": 1.04, "HSE06-D3(BJ)": 0.66, "ωB97M-V": 0.86, "spread": "0.38 eV (43%)"}, "the_same_with_the_product_settled_to_a_lower_form_which_the_rates_do_not_use_eV": {"r²SCAN+rVV10": 0.75, "rev-vdW-DF2": 0.75, "optB88-vdW": 0.87, "HSE06-D3(BJ)": 0.5, "ωB97M-V": 0.71, "spread": "0.37 eV (49%)"}, "desorption_barrier_of_the_by_product_eV": {"r²SCAN+rVV10": 0.79, "rev-vdW-DF2": 0.71, "optB88-vdW": 0.96, "HSE06-D3(BJ)": 0.74, "ωB97M-V": 0.87, "spread": "0.25 eV (32%)"}, "vibrations": "calculated", "log10_prefactor_per_second_at_250_C": 11.5, "notes_on_the_results": {"doubts": ["A stretch of its way has no located saddle, and a higher one may lie there."]}}, "log10_rate_of_the_fastest_reaction_per_site_per_second": {"r²SCAN+rVV10": [-7.3, -4.9, -3.1], "rev-vdW-DF2": [-7.3, -4.8, -2.8], "optB88-vdW": [-6.9, -4.2, -2.4], "HSE06-D3(BJ)": [-5.4, -3.5, -2.1], "ωB97M-V": [-5.7, -3.1, -1.3], "spread": [1.9, 1.8, 1.8]}, "other_reactions": [{"equation": "Ru(CO)₃(dmbd·H)* + H₂ → RuH(CO)₃(dmbd·H)* + H*, with that H on an atom that held the fragment", "r²SCAN+rVV10": {"top_eV": 1.14, "reaction_energy_eV": 0.38}, "notes_on_the_results": {"doubts": ["At 250 °C its product mostly falls back."]}}, {"equation": "Ru(CO)₃(dmbd·H)* + H₂ → Ru(CO)₂(dmbd·H)(H₂)* + CO", "doubts": ["Some of these results are doubtful; see the notes after them."], "r²SCAN+rVV10": {"top_eV": 1.34, "reaction_energy_with_the_by_product_in_the_gas_eV": 1.06}, "notes_on_the_results": {"doubts": ["Its saddle is very loose, or another motion's."]}}]}}, "comparison": {"about": "These are calculated steps on ideal slabs, and no forecast of whether or where a film grows, even where the methods agree. A rule that we built on such steps called 22 of 50 published cases of selective deposition rightly (44%), where always saying “no selectivity” gets 25. What follows comes from the same states as the rates above. The precursor's uptake is how often an empty site gains it for at least a second. Where the bound molecule stays that long, every collision is assumed to count, less any that a calculated saddle before that state turns back. Otherwise it's the collisions times the chance of its likeliest reaction that leaves its central atom there. It has a range where a product can fall back or carry that atom off, or where the whole molecule, if it ignored its neighbours, would fill most sites but leaves within a second, as the further step that uses that state up takes a second or no time. Where r²SCAN+rVV10 has a by-product leave within that second, its calculated exit is the further step, and gives no range.", "log10_of_the_precursor's_uptake_on_H-terminated SiGe_over_that_on_SiOCH": {"r²SCAN+rVV10": [-2.8, "-2.8 to -1.2", "-2.3 to 0.4"], "rev-vdW-DF2": [-2.0, "-2.4 to 0.0", "-1.6 to 0.8"], "optB88-vdW": [-2.6, "-2.8 to -1.0", "-2.0 to 0.5"], "HSE06-D3(BJ)": [-1.2, "-1.1 to 1.1", "-1.6 to 1.3"], "ωB97M-V": [-3.5, "-2.8 to -1.2", "-1.9 to 0.8"], "spread": [2.3, 2.3, 0.9]}, "at_250_C": "By r²SCAN+rVV10, on H-terminated SiGe the precursor is taken up by reacting (Ge–H* + Ru(dmbd)(CO)₃ → Ge–Ru(CO)₃(dmbd·H)*), at under 10^-10 s⁻¹. On H-terminated SiGe that reaction may have an easier way than the one that is given, so the rate may be too low. On H-terminated SiGe every H is taken to stay, but some may leave as H₂ at this temperature, and the uptake at the freed atoms, which is left out, could be far faster and so overturn any lead of the other face's. On SiOCH the precursor is taken up by reacting (O–H* + Ru(dmbd)(CO)₃ → O–Ru(CO)₃(dmbd·H)*), at about 10^-9 s⁻¹, or at about 10^-8 s⁻¹ if that product, which can fall back, is used up at once. On SiOCH that reaction may have an easier way than the one that is given, so the rate may be too low. Its calculated uptake is at least tenfold faster on SiOCH by r²SCAN+rVV10, optB88-vdW and ωB97M-V, but left undecided between the two by rev-vdW-DF2 and HSE06-D3(BJ). It's under 10^-4 s⁻¹ on both by all 5 methods."}}